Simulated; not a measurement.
{"formula": "LaEu2PdPt2Pb3", "space_group": "Amm2", "property": "relaxed structure and formation energy", "method": {"name": "r²SCAN", "program": "our DFT code", "known_error": "On alloys and other crystals with few anions or none in our tests, it missed measured formation enthalpies by 0.05 eV per atom and volumes by 1.5% on average. Its competing phases and elements may have used any of our builds. Put on one zero, their energies agreed within 0.13 meV per atom in nine of ten, but about one magnetic run in fifty ended in another state."}, "notes": ["A learned potential took the relaxation's first steps, and DFT finished it. No distortion of lower symmetry was looked for, except any that an order of spins or orbitals brings, so the crystal may be unstable against one.", "The hull is built from a list of measured and predicted phases of these elements, in the same method. Most of those were relaxed by a learned potential and then loosely by DFT, which in a few left the potential's cell as it was.", "In our tests the cohesive energies of 22 transition metals missed by 0.4 eV per atom on average, and a compound carries its elements' errors in proportion.", "Without spin–orbit coupling, which lowers free atoms of Tl, Pb, Bi and Po, the cohesive energy is too high.", "The states at the Fermi level are averaged over about 0.1 eV.", "A label such as Pb1 counts that element's sites, in the structure's order.", "Our list of phases has no other structure of this formula, so none was compared.", "r²SCAN puts Eu's filled 4f levels too high, which narrows the gap of a compound of divalent Eu or closes it, and its volume can be 5% too small.", "r²SCAN can choose the wrong magnetic order in a metal."], "structure": {"cell": {"a": 4.071, "b": 13.661, "c": 7.96}, "sites": [["La", "2a", 0, 0, 0], ["Eu", "4d", 0, 0.2052, 0.3799], ["Pd", "2a", 0, 0, 0.592], ["Pt", "4e", 0.5, 0.1613, 0.0801], ["Pb", "2b", 0.5, 0, 0.3354], ["Pb", "4e", 0.5, 0.1317, 0.7109]], "relaxed_in": "r²SCAN", "before_relaxation": {"source": "a calculated one from the Open Quantum Materials Database", "space_group": "Amm2", "cell": {"a": 4.061, "b": 13.69, "c": 8.017}, "sites": [["La", "2a", 0, 0, 0], ["Eu", "4d", 0, 0.2058, 0.3797], ["Pd", "2a", 0, 0, 0.5885], ["Pt", "4e", 0.5, 0.1614, 0.079], ["Pb", "2b", 0.5, 0, 0.3332], ["Pb", "4e", 0.5, 0.1333, 0.7098]]}}, "values": {"formation_energy_eV_per_atom": -0.87, "energy_above_hull_meV_per_atom": 0, "cohesive_energy_eV_per_atom": 4.45, "band_gap_eV": 0.0, "states_at_fermi_level_per_eV_per_atom": 0.87, "unenhanced_sommerfeld_coefficient_mJ_per_K2_per_mol_of_atoms": 2.05, "density_g_per_cm3": 11.71, "volume_Å3_per_atom": 24.59, "magnetic_order": "antiferromagnetic", "kind_of_order_is_decided_in_this_method": true, "net_moment_μB_per_formula_unit": 0.0, "formation_energy_with_spin_orbit_eV_per_atom": -0.86, "band_gap_with_spin_orbit_eV": 0.0, "states_at_fermi_level_with_spin_orbit_per_eV_per_atom": 0.99, "dimensions_of_bonding": 3, "is_polar": true, "nearest_neighbours_Å": {"Pd–Pb": 2.88, "Pt–Pb": 2.97, "La–Pt": 3.07, "Eu–Pt": 3.16}, "neighbours": {"La": "4 Pt at 3.07 Å, 1 Pd at 3.25 Å and 6 Pb (2 at 3.36 and 4 at 3.56 Å)", "Eu": "4 Pt (2 at 3.16 and 2 at 3.19 Å), 1 Pd at 3.27 Å and 6 Pb (2 at 3.30 and 4 at 3.48 Å)", "Pd": "6 Pb at 2.88 Å, 1 La at 3.25 Å and 2 Eu at 3.27 Å", "Pt": "3 Pb (1 at 2.97, 1 at 3.00 and 1 at 3.01 Å), 2 La at 3.07 Å and 4 Eu (2 at 3.16 and 2 at 3.19 Å)", "Pb1": "2 Pd at 2.88 Å, 2 Pt at 3.00 Å, 2 La at 3.36 Å, 4 Eu at 3.48 Å and 2 Pb at 3.49 Å", "Pb2": "2 Pd at 2.88 Å, 2 Pt at 2.97 and 3.01 Å, 4 Eu (2 at 3.30 and 2 at 3.48 Å), 1 Pb at 3.49 Å and 2 La at 3.56 Å"}, "lowest_mixture_of_other_formulas": [{"formula": "Eu3PdPt2Pb3", "space_group": "P-62m", "share_of_atoms": 0.667, "formation_energy_eV_per_atom": -0.808, "structure_is_from": "OQMD"}, {"formula": "La3PdPt2Pb3", "space_group": "P-62m", "share_of_atoms": 0.333, "formation_energy_eV_per_atom": -0.98, "structure_is_from": "OQMD"}], "energy_above_that_mixture_meV_per_atom": -5}, "notes_on_the_results": {"notes": ["The values with spin–orbit coupling rest on a further run, with no atom moved and the spins started along c. All the others leave it out. In our tests on six compounds, our DFT code and VASP differed by 0.01 eV per atom on average in the coupling's effect on the formation energy. The coupling's change in the states at the Fermi level is only rough, above all near a band's edge, since its tetrahedra aren't corrected for the bands' curvature.", "The formation energy is relative to double hcp La, distorted bcc Eu (antiferromagnetic in r²SCAN), fcc Pd (ferromagnetic in r²SCAN, unlike the real metal; the moments lower that metal by about 10 meV per Pd atom), fcc Pt and fcc Pb."]}, "run_times": {"relaxation_and_ground_state": ["The learned potential PET-OMat, first guess at the structure, which DFT may not use (9 atoms): 11 s on 4 vCPUs (AMD EPYC).", "Our DFT code, r²SCAN single point, 5 runs (9 atoms, spin-polarised): from 32 s (54 k-points) to 3.0 min (240 k-points, light settings) on 4 vCPUs (Intel Xeon), summing to 6.3 min.", "Our DFT code, r²SCAN single point, 13 runs (spin-polarised): from 22 s to 97 s (both of those: 18 atoms, 72 k-points, light settings) on 16 vCPUs (Intel Xeon), summing to 9.6 min.", "Our DFT code, r²SCAN relaxation (9 atoms, 168 k-points, spin-polarised, 5 steps): 34 s on 16 vCPUs (Intel Xeon).", "Our DFT code, r²SCAN single point with band energies (18 atoms, 210 k-points, bands at 124 k-points, spin-polarised): 2.6 min on 16 vCPUs (Intel Xeon).", "Our DFT code, r²SCAN single point with density of states (18 atoms, 48 k-points, 384-point k-mesh for the density of states, spin-polarised): 94 s on 16 vCPUs (Intel Xeon).", "Our DFT code, r²SCAN+SOC single point with density of states (18 atoms, 48 k-points, 384-point k-mesh for the density of states): 77 s on 16 vCPUs (AMD EPYC).", "Together these used 4.6 vCPU-hours."]}}